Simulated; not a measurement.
{"formula": "TiFe6Ge6", "space_group": "P6/mmm", "property": "dilute substitutional solute", "of": {"solute": "As"}, "method": {"name": "r²SCAN supercell, relaxed in a fixed cell and corrected for its strain", "program": "dft", "known_error": "In pure non-magnetic metals, plain r²SCAN missed 22 measured heats of solution by 0.13 eV on average and up to 0.5, 32 changes of volume by 0.6 Å³ and up to 3.8, with transition metals' the worst, and 18 bindings with a vacancy by 0.07 eV and up to 0.2, and all three heats at saturation were 0.3 to 0.7 eV too high; no compound was checked; no magnet was checked in this functional."}, "notes": ["One atom of As took the place of one of Ge or Ti or Fe in an antiferromagnetic supercell of 52 atoms that repeats every 9.5 Å, and the atoms were relaxed in the fixed cell. Each of five unlike sites was calculated.", "An element's sites are numbered in the order in which the structure lists them.", "The remaining notes are on the crystal's structure and ground state.", "r²SCAN puts the magnetic metals Cr, Fe and Co too low in energy beside many of their compounds, so one that has been made can seem unstable, most of all where that element is among its competing phases.", "r²SCAN can give a metal moments that are too large, or that the real one lacks, and can choose the wrong order."], "caution": "Some of these results are doubtful; see the notes after them.", "structure": {"cell": {"a": 5.024, "c": 8.077}, "sites": [["Ti", "1a", 0, 0, 0], ["Fe", "6i", 0.5, 0, 0.2494], ["Ge", "2c", "1/3", "2/3", 0], ["Ge", "2d", "1/3", "2/3", 0.5], ["Ge", "2e", 0, 0, 0.3308]], "relaxed_in": "r²SCAN", "starting_structure": "a calculated one from the Materials Project"}, "values": {"replaces": "Ge", "site": ["Ge", "2e", 0, 0, 0.3308], "heat_of_solution_from_its_element_eV": -0.15, "chemical_potential_of_the_replaced_atom_for_that_heat_from_its_element_eV": 0.0, "heat_of_solution_at_saturation_eV": 0.53, "change_of_volume_Å3_per_solute_atom": 1.6}, "ground_state": {"method": "r²SCAN", "program": "dft", "energy_above_hull_meV_per_atom": 7, "magnetic_order": "antiferromagnetic"}, "notes_on_the_results": {"notes": ["Its heat of solution on Ge3 is −0.15 eV, counted from black As (space group Cmce, not its usual form), so dissolving it gives off heat. That is for the growth of the host that favours the solute most, with a chemical potential, counted from the element at 0 K, of 0.00 eV for Ge, in equilibrium with elemental Ge. The heat would be 0.20 eV on Ge1, 0.34 eV on Ge2, 2.18 eV on Ti and 3.35 eV on Fe, in the growth that favours each. At saturation the heat on Ge3 is 0.53 eV, with chemical potentials, counted from the elements at 0 K, of −0.68 eV for As and 0.00 eV for Ge, in equilibrium with elemental Ge, solid Fe₃Ge from the Materials Project, solid TiFeGe from our own calculations and solid TiAs from the Materials Project. That heat depends on how stable solid TiFeGe really is, for which only a predicted structure was used. The higher the heat at saturation, the less dissolves.", "With the As on Ge3, relaxing moves the nearest atoms: 6 Fe by under 0.01 Å; 1 Ti by 0.01 Å inwards; 1 Ge by 0.10 Å outwards. The As ends 0.09 Å off the site, and as nearest neighbours has 1 Ti at 2.57 Å, 6 Fe at 2.58 Å and 1 Ge at 2.93 Å. By the cell's stress and the host's bulk modulus, each atom of As would swell the crystal by 1.6 Å³, or 11% of a mean atom's volume. The As has next to no moment.", "On Ge1 the As would change the volume by +0.2 Å³, and has 6 Fe at 2.48 Å, 3 Ti at 2.86 Å and 3 Ge at 2.96 Å. On Ge2 it would change the volume by +0.6 Å³, and has 6 Fe at 2.48 Å and 3 Ge at 2.97 Å. On Ti it would change the volume by +7.8 Å³, ends 0.67 Å off the site, and has 5 Ge at 2.55 to 2.87 Å and 4 Fe at 2.73 to 2.83 Å. On Fe it would change the volume by +8.1 Å³, and has 4 Fe at 2.49 Å and 6 Ge at 2.57 to 2.76 Å.", "No site between the atoms was calculated. Each cell was relaxed again after the As had been pushed 0.3 Å off its place, so that no symmetry could hold it. That lowered the cell's energy by 0.33 eV for the lone As on Ti, and the results above are for that form. A lower form may still have been missed. Zero-point motion and the entropy of vibrations are left out.", "Only the neutral solute was calculated. The host's bands only touch or overlap slightly, so the real crystal may have a gap, and a charged solute may then cost less."]}, "run_times": {"this_property": ["Choice of a supercell: 2 s on 16 vCPUs (AMD EPYC).", "r²SCAN single point, 9 runs (spin-polarised): from 40 s (13 atoms, 864 k-points) to 8.6 min (52 atoms, 6×6×6 k-mesh) on 16 vCPUs (AMD EPYC), summing to 32 min.", "r²SCAN relaxation in a fixed cell, 16 runs (52 atoms, 3×3×3 k-mesh, spin-polarised): from 65 s (4 steps) to 3.2 min (6 steps) on 16 vCPUs (AMD EPYC), summing to 29 min.", "Together these used 16 vCPU-hours.", "Its runs, timed or not, include those on the perfect crystal, but not any shared ones behind its elements' energies and its competing phases."]}}